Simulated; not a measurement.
{"property": "adsorption energy", "adsorbate": "Zr(NEtMe)4", "adsorbate_name": "tetrakis(ethylmethylamido)zirconium", "adsorbate_formula": "C12H32N4Zr", "surface": "α-cristobalite SiO₂(101) with 4.9 single silanols per nm²", "series": ["Adsorption of compounds of Zr on α-cristobalite SiO₂(101) with 4.9 single silanols per nm², changing the ligands", "Adsorption of the compounds M(NEtMe)4 on α-cristobalite SiO₂(101) with 4.9 single silanols per nm², changing the central atom M", "Adsorption of Zr(NEtMe)4 on hydroxylated crystalline oxides, changing the oxide", "Adsorption of Zr(NEtMe)4 on hydroxylated SiO₂, changing its form and face", "Adsorption of Zr(NEtMe)4 on the metals, nitrides and oxides that meet in selective deposition, changing the surface", "Adsorption of Zr(NEtMe)4 on α-cristobalite SiO₂(101), changing how the surface is ended"], "definition": "The energy of the slab with one adsorbate, less those of the relaxed clean slab and the free adsorbate, so that a negative one means binding. It has no zero-point, thermal or spin–orbit term.", "method": "Plane-wave PAW DFT, with a dipole correction and Gaussian smearing of 0.01 eV, extrapolated to none. r²SCAN+rVV10 relaxed the slabs at a cutoff of 570 eV with the Γ point. rev-vdW-DF2, RPBE-D3, HSE06-D3 and ωB97M-V are self-consistent single points on those structures, at 510 eV (570 for ωB97M-V). D3 is the dftd3 library's, with zero damping for RPBE and Becke–Johnson damping for HSE06. The free adsorbate is in a box, at Γ, relaxed from a conformer that the learned potential OrbMol chose. The DFT code's cutoffs are the middle of a smooth edge, and its single points have its search for lower electronic states. The slab's runs have no spin, and that with the adsorbate was tested for a magnetic state.", "slab": "The slab was cut from the bulk crystal, with two sheets of tetrahedra. Its lowest layers are held at the bulk's places, and their cut bonds are capped with H. Its top was annealed with the learned potential PET-MAD-S 1.6, and r²SCAN+rVV10 then chose among several forms. Its cell has 64 O, 32 Si and 16 H, and one adsorbate on one side, which is 0.61 per nm².", "search": "The learned potential PET-MAD with D3 and another learned potential proposed poses from 240 starts and 48 further moves. DFT took a few steps in 13 trials, and went on to relax 6. The search was for the whole molecule, and didn't look for its reactions, whose products may lie much lower. Whichever whole structure was lowest was relaxed further, with a tolerance of 0.005 eV/Å. DFT also started from the structure that was found for Ti(NEtMe)4 on the same slab, with its metal replaced. Starts were put in contact, so a barrier may lie between the gas and a structure here.", "known_errors": "Against 14 measured energies of small molecules on hydroxylated silica, r²SCAN+rVV10 failed our check. It missed them by 0.51 eV on average (95% of their mean), mostly binding too strongly, and changes between like cases by 0.30 eV (326%). The other methods' errors in the energies were 83% in rev-vdW-DF2, 78% in RPBE-D3, 101% in HSE06-D3 and 93% in ωB97M-V. All but one of those cases set a powder against the best site of a small patch of glass, which has deep hollows and strained Si. They leave out additions across a Si–O bond, by a rule made after the first results. On quartz, the one crystal, r²SCAN+rVV10's error was 5%. None of those adsorbates had Zr. In 76 adsorptions of molecules on silicon and, less often, its oxide and nitride, mostly weak ones, the mean differences from our values corrected to CCSD(T) were 8% (0.05 eV) for r²SCAN+rVV10, 10% for rev-vdW-DF2, 12% for ωB97M-V, 15% for RPBE-D3 and 17% for HSE06-D3. In 70 random cases, two searches that were at least as thorough as this one differed by over 0.05 eV in five (by up to 1.2 eV, or about 50%), and in a sixth only one of them found a minimum with the molecule whole. So a lower structure is missed in a few per cent or more. In 25 cases, 1.3 to 2 times the area moved the energy by 0.02 eV on average (1%), and 0.19 at most. In 27 cases on nine crystalline faces, a slab half as thick again moved it by 0.01 eV on average (1%) and 0.08 at most, but on rutile TiO₂(110) the thickness moved it by up to 0.3 eV (12%).", "adsorption_energy_eV": {"r²SCAN+rVV10": -1.34, "rev-vdW-DF2": -1.22, "RPBE-D3": -1.29, "HSE06-D3": -1.37, "ωB97M-V": -1.26}, "agreement": "The 5 functionals agree on the sign. They span 0.15 eV, or 11% of r²SCAN+rVV10's value.", "lower_product_from_another_start": {"about": "So in r²SCAN+rVV10 the whole adsorbate is at best metastable. The barrier to this wasn't calculated and may be high, and other products may lie lower.", "binding": "It has become C12H34N4Zr (with H2 from the slab, bonded to the surface's O). Within the slab 2 O–H bonds opened.", "energy_from_the_same_zero_eV": {"r²SCAN+rVV10": -2.95, "rev-vdW-DF2": -2.68, "RPBE-D3": -2.77, "HSE06-D3": -2.91, "ωB97M-V": -3.07}}, "log10_of_the_desorption_rate_per_s": {"about": "Only an estimate, which takes the binding energy for the barrier. Its prefactor of 1e16 per second is assumed, and could be off by two or three powers of ten. Each 0.1 eV of error in the energy is about another, and r²SCAN+rVV10 mostly binds too strongly, so the true rate is probably higher, and may lie outside the range. A reaction may come first.", "150 °C": {"r²SCAN+rVV10": 0, "range_over_the_functionals": [0, 1]}, "300 °C": {"r²SCAN+rVV10": 4, "range_over_the_functionals": [4, 5]}}, "in_r²SCAN+rVV10": {"geometry": {"about": "A bond here is a distance within 0.4 Å of the sum of two covalent radii, or 0.3 Å with H.", "binding": "No atom of it is within bonding distance of the surface. It accepts 2 hydrogen bonds.", "hydrogen_bonds_ang": [{"surface O–H···N": 1.68}, {"surface O–H···N": 1.73}], "height_of_its_lowest_C_over_the_outermost_O_ang": 1.39, "its_most_changed_bonds_free_and_adsorbed_ang": {"Zr–N": [[2.076, 2.031], [2.054, 2.098], [2.072, 2.115], [2.063, 2.041]], "C–N": [[1.446, 1.47], [1.449, 1.469], [1.45, 1.467], [1.45, 1.459]]}, "largest_move_in_the_slab_but_for_H_ang": {"O": 0.33}, "shortest_distance_to_its_periodic_images_ang": 4.48}, "parts_of_the_energy_eV": {"straining_the_slab": 0.34, "straining_the_adsorbate": 0.24, "between_its_periodic_images_without_the_slab": -0.02, "joining_the_two_in_those_shapes": -1.9}, "rVV10's_term_within_the_whole_eV": -0.61, "bader_charges_e": {"net_on_the_adsorbate's_atoms": 0.18, "at_its_closest_bonds_before_and_after": {"surface H (which had bonds to 1 O)": [0.62, 0.62], "adsorbate N (which had bonds to 2 C and 1 Zr)": [-1.26, -1.26]}}, "dipole_of_the_free_adsorbate_debye": 0.41, "shift_of_the_vacuum_level_on_adsorption_eV": -1.03, "other_relaxed_structures": [{"binding": "No atom of it is within bonding distance of the surface. It accepts 1 hydrogen bond.", "energy_from_the_same_zero_eV": -1.17}], "structure": {"about": "In Å, from the slab's nearest atom, with z along the outward normal.", "cell_ang": [[12.857, 0.0, 0.0], [-2.052, 12.692, 0.0], [0.0, 0.0, 32.0]], "adsorbate": ["Zr 0.88 0.95 2.52", "C 1.42 -2.08 5.10", "C 2.10 -0.87 4.47", "N 1.28 0.33 4.42", "C 0.96 0.87 5.72", "H 1.19 -1.91 6.16", "H 0.49 -2.30 4.58", "H 2.07 -2.96 5.04", "H 2.39 -1.14 3.45", "H 3.04 -0.66 5.00", "H 0.45 1.83 5.61", "H 0.30 0.22 6.31", "H 1.87 1.05 6.32", "C -2.12 -1.40 0.93", "C -1.07 -1.14 2.00", "N 0.25 -0.76 1.48", "C 1.04 -1.91 1.07", "H -3.05 -1.76 1.36", "H -1.78 -2.17 0.22", "H -2.33 -0.50 0.36", "H -1.44 -0.34 2.67", "H -0.96 -2.03 2.64", "H 2.00 -1.57 0.68", "H 0.56 -2.49 0.28", "H 1.23 -2.59 1.91", "C -0.02 4.90 2.63", "C 0.01 3.56 3.36", "N -0.51 2.43 2.61", "C -1.90 2.55 2.23", "H 0.48 4.83 1.67", "H -1.04 5.24 2.46", "H 0.48 5.66 3.23", "H -0.53 3.66 4.32", "H 1.06 3.34 3.64", "H -2.22 1.67 1.67", "H -2.07 3.42 1.60", "H -2.55 2.64 3.12", "C 4.32 2.11 3.66", "C 4.00 1.32 2.40", "N 2.72 1.67 1.77", "C 2.76 3.01 1.17", "H 5.27 1.78 4.09", "H 4.42 3.18 3.46", "H 3.54 1.97 4.41", "H 3.99 0.25 2.64", "H 4.81 1.46 1.67", "H 1.85 3.21 0.61", "H 2.88 3.81 1.92", "H 3.60 3.10 0.47"], "nearest_atoms_of_the_slab": ["H 0.00 0.00 0.00", "H 3.07 0.81 0.31", "H 3.69 -1.88 -0.68", "H -2.75 3.51 -0.52", "H -0.27 2.65 -0.55", "O -0.44 3.61 -0.53", "O 3.79 -2.84 -0.78", "O 0.61 -1.69 -2.29", "O -0.09 0.51 -0.88", "O 3.44 0.38 -0.52", "O 4.88 2.27 -1.80", "O -0.53 -4.05 -1.78", "O -4.23 -0.84 -1.80", "O -3.67 3.53 -0.82", "Si 3.63 1.24 -1.88", "O -1.74 -0.74 -2.63", "O 2.30 2.11 -2.23", "Si 0.51 -3.24 -2.74", "O -5.62 -2.48 -0.36", "Si -3.20 -0.09 -2.79", "O 1.13 5.43 -1.79", "Si -0.22 -0.30 -2.28", "Si -0.12 4.41 -1.91", "O 1.98 -3.86 -2.55", "O -3.10 -4.20 -2.23", "O -3.06 1.47 -2.40", "Si -1.78 -5.06 -1.88", "O -2.07 -5.79 -0.45"]}}, "orbital_levels_from_the_vacuum_eV": {"about": "A thin slab's edges differ from a thick crystal's, and may be those of either face. An empty level within 1.2 eV of the vacuum is left out.", "r²SCAN+rVV10": {"clean_slab_over_the_whole_zone": {"highest_filled": -8.31, "lowest_empty": -1.59}, "free_adsorbate": {"highest_filled": -4.65}, "with_the_adsorbate_on_the_mesh": {"highest_filled": -5.05, "shares_of_those_on_the_adsorbate": [0.92]}}, "HSE06": {"clean_slab_over_the_whole_zone": {"highest_filled": -9.17, "lowest_empty": -1.4}, "free_adsorbate": {"highest_filled": -5.28}, "with_the_adsorbate_on_the_mesh": {"highest_filled": -5.67, "shares_of_those_on_the_adsorbate": [0.92]}}}, "runs_below": "They are those on the slab with its adsorbate, and any that ran out of memory. The references' had like inputs, and are left out with their warnings. The first steps were stopped after six on purpose, which the DFT code can call a failure.", "run_times": ["relaxations with a learned potential, and not DFT (161 atoms): 55 s on one shared H100.", "search for poses with the learned potential PET-MAD-S 1.6.0 and D3 (161 atoms): 2,706 s on 16 vCPUs (AMD EPYC).", "r²SCAN+rVV10 first steps from several poses in the DFT code, 4 runs (161 atoms): 260 to 570 s each on 8 vCPUs (AMD EPYC).", "r²SCAN+rVV10 relaxation, 7 runs (161 atoms): 263 to 616 s each on 8 vCPUs (AMD EPYC, AMD EPYC 9755).", "run in the DFT code that needed more memory, 4 runs: 165 to 880 s each on 8 vCPUs (AMD EPYC, AMD EPYC 9755).", "r²SCAN+rVV10 single point, 3 runs (161 atoms): 138 to 262 s each on 16 vCPUs (AMD EPYC, AMD EPYC 9755).", "rev-vdW-DF2 and RPBE single points, 2 runs (161 atoms): 68 to 74 s each on 8 vCPUs (AMD EPYC, AMD EPYC 9755).", "HSE06 single point (161 atoms): 641 s on 8 vCPUs (AMD EPYC 9755).", "ωB97M-V single point (161 atoms): 1,486 s on 16 vCPUs (AMD EPYC 9755).", "HSE06 single point (161 atoms): 18 s on one H100.", "ωB97M-V single point (161 atoms): 26 s on one H200."]}